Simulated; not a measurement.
{"layers_of": "OH", "formula": "HO", "series": "Only the coverage changes.", "face": "C49-TiSi₂(021)", "about": "Part of a network of reactions for the thermal atomic layer deposition of TiSi2 on itself. The slab was cut from the crystal at rev-vdW-DF2's lattice (a = 3.537, b = 13.585, c = 3.572 Å), and is 8.6 Å thick, with its lowest 56% of atoms held and Si outermost. In rev-vdW-DF2 it had the lowest surface energy, by only 0.1%, of 34 endings of 9 low-index faces that aren't polar, each in its smallest cell, at chemical potentials midway between those of the film's equilibria with its two neighbouring solids. In rev-vdW-DF2's tests of this slab with Cl, CO and an adatom, a finer k-mesh than the energies' moved an energy of adsorption by up to 0.010 eV (0.7%), a wider cell (where the site was the same) by 0.01 eV (0.8%), and more held layers by 0.04 eV (3.3%), where the percentages are of those energies' mean size. By rev-vdW-DF2's static energies this ending would take up more Si even at the film's Si-poor limit, so a lone fragment here binds to a face that would probably be partly covered. The solid TiSi2 of a cycle's reactions is the usual form, against which this one's static energy is -0.015 eV an atom in rev-vdW-DF2. The film is taken to be this form of the crystal, though it may grow in another, or be amorphous.", "method": "Plane-wave PAW DFT in our DFT code. rev-vdW-DF2 made the structures and vibrations, from starts that learned potentials proposed, and r²SCAN+rVV10, optB88-vdW and RPBE are single points on those structures. optB88-vdW is close kin to rev-vdW-DF2, so their agreement shows little. RPBE has no dispersion, so it binds large fragments too weakly, to the slab and to each other. A star marks what is adsorbed. Energies are electronic, with no zero-point energy unless they say so. PET-MAD ran with D3 dispersion. The slab is Ti30Si60, with its lowest 50 atoms held, in a cell of 1.36 nm² by 25 Å, with a dipole correction. Its k-mesh is 2×2 shifted for structures and 3×3 for energies, which are extrapolated from a Gaussian smearing of 0.2 eV. Each energy had a search for lower electronic states. rev-vdW-DF2's also tested for a magnet, and the other methods have spin only where it found one. Each layer is the lowest that was found with every copy whole and touching the slab, and with no atom of the slab over about 1.8 Å from its site. It has to repeat with the cell, so an order that doesn't fit is missed. Copies may not come within bonding distance, of about 1.25 single bonds, except by metal, Si or B atoms, or as bare P. Nothing here tests a layer against breaking up, or against a compound of the film.", "known_errors": ["Against 9 binding energies of H, O and small molecules on Ru, Rh and Ir, derived from measurements, the mean absolute error was 0.33 eV (29% of the mean size) in rev-vdW-DF2, 0.49 (43%) in r²SCAN+rVV10, 0.33 (29%) in optB88-vdW and 0.29 (25%) in RPBE. In rev-vdW-DF2, all of them were too strong. RPBE's error is mostly that of NH₃ and two alkanes, which it binds too weakly or not at all. In rev-vdW-DF2, 7 differences between them of over 0.2 eV (0.61 on average) were 25% off, and 100% had the right sign. So rev-vdW-DF2 missed our pass mark (0.2 eV and 25%, with differences under 50% off and 85% right in sign). Trends between faces are barely tested. No measured case had a halogen, a precursor or a large ligand, or was on Mo or a compound.", "Against the 7 densest layers seen in vacuum on Ru and Rh, the mean absolute error was 0.10 of a layer (17% of the mean size) in rev-vdW-DF2, 0.14 (23%) in r²SCAN+rVV10, 0.10 (17%) in optB88-vdW and 0.08 (14%) in RPBE. Ours end where one more molecule binds by under 30 kT, partly at assumed temperatures, and Cl's and Br's were 56% and 31% too dense in rev-vdW-DF2, though slow sticking may limit the measured ones. Against 2 measured falls of binding with coverage on Ru, the mean absolute error was 0.18 eV (41% of the mean size) in rev-vdW-DF2, 0.15 (34%) in r²SCAN+rVV10, 0.18 (40%) in optB88-vdW and 0.07 (16%) in RPBE. So rev-vdW-DF2 met our pass mark (20% in the layers, and 0.2 eV and 50% in the falls). No measured case was of a large ligand, or on Mo or a compound.", "For 42 random fragments and faces, a search twice as long from another seed differed by 0.010 eV a copy on average over 216 counts (4% of their mean change with coverage), and 0.24 at worst, where no atom of the slab had moved by over 0.8 Å. Where one had, it was 0.037 eV a copy on average over 69 counts (11% of their mean change with coverage), and 0.23 at worst.", "In 54 random cases with no spin in the narrower cells, VASP's r²SCAN+rVV10 gave the changes in a copy's mean energy with coverage within 0.011 eV of this program's on average (2.4% of their mean size), and 0.05 eV at worst."], "search": "At each count the learned potential PET-MAD began 80 to 112 relaxations, of ordered and random arrangements and of changes to the lowest. Another learned potential also ranked the lowest, with short anneals. DFT relaxed up to 4 of each count, and a lower one may exist.", "reaction": "H2O(g) → OH* + 0.5 H2(g)", "how_to_read": "A further copy's energy is the mean for those added since the row before. Structures have z from the clean slab's highest atom. Distances between copies leave out H. Only the last listed copy vibrates, with everything else still, and it needn't be a typical one.", "clean_face_in_rev-vdW-DF2": {"sides_Å": [[11.71, 0.0], [-1.65, 11.59]], "repeats_of_its_smallest_cell": 5, "work_function_eV": 4.95, "highest_atoms_Å": "Si 8.72 1.95 -2.32; Si 6.04 4.27 -2.32; Si 9.74 11.22 -2.32; Si 0.70 8.90 -2.32; Si 3.37 6.58 -2.32; Si 4.95 11.10 -1.83; Si 3.93 1.83 -1.83; Si 7.62 8.78 -1.83; Si 10.29 6.46 -1.83; Si 1.26 4.14 -1.83; Ti 3.24 9.13 -1.30; Ti 0.57 11.44 -1.30; Ti 5.91 6.81 -1.30; Ti 8.58 4.49 -1.31; Ti 11.25 2.17 -1.31; Ti 6.46 2.05 -1.03; Ti 3.79 4.37 -1.03; Ti 7.48 11.32 -1.03; Ti 10.16 9.00 -1.03; Ti 1.12 6.68 -1.03; Si 4.80 0.13 -0.28; Si 2.12 2.45 -0.28; Si 5.81 9.41 -0.28; Si 8.49 7.08 -0.28; Si -0.55 4.76 -0.28; Si 0.87 9.10 0.00; Si 9.91 11.42 0.00; Si 3.55 6.78 0.00; Si 6.22 4.46 0.00; Si 8.89 2.14 0.00"}, "layers": [{"copies": 1, "per_nm²": 0.7, "each_further_copy_eV": {"rev-vdW-DF2": -1.34, "r²SCAN+rVV10": -1.47, "optB88-vdW": -1.37, "RPBE": -0.9, "range": "0.57 eV, 45% of their mean size (0.13 eV without RPBE)", "signs": "agree"}, "in_rev-vdW-DF2": {"copies_by_their_bonds": {"O to 1 Si and 1 Ti": 1}, "bonds_to_the_slab_Å": {"O–Si": "1.75", "O–Ti": "2.20"}, "mean_bader_charge_e": -0.8, "work_function_eV": 4.74, "largest_move_of_a_slab_atom_Å": 0.27, "the_last_copy's_wavenumbers_cm-1": "176 259 478 543 832 3577", "structure_Å": "O 3.90 12.54 0.71; H 4.54 12.06 1.26"}}, {"copies": 3, "per_nm²": 2.2, "each_further_copy_eV": {"rev-vdW-DF2": -1.28, "r²SCAN+rVV10": -1.41, "optB88-vdW": -1.32, "RPBE": -0.85, "range": "0.56 eV, 46% of their mean size (0.13 eV without RPBE)", "signs": "agree"}, "mean_of_all_copies_eV": {"rev-vdW-DF2": -1.3, "r²SCAN+rVV10": -1.43, "optB88-vdW": -1.34, "RPBE": -0.86}, "in_rev-vdW-DF2": {"copies_by_their_bonds": {"O to 1 Si and 1 Ti": 3}, "bonds_to_the_slab_Å": {"O–Si": "1.76", "O–Ti": "2.20 to 2.21"}, "to_the_nearest_other_copy_Å": "3.62 to 7.00", "mean_bader_charge_e": -0.8, "work_function_eV": 4.33, "largest_move_of_a_slab_atom_Å": 0.29, "the_last_copy's_wavenumbers_cm-1": "172 255 488 542 831 3572", "structure_Å": "O 6.56 10.20 0.72; H 7.23 9.70 1.24; O 0.19 5.57 0.72; H 0.85 5.07 1.24; O 5.48 0.98 0.72; H 4.90 1.56 1.25"}}, {"copies": 5, "per_nm²": 3.7, "each_further_copy_eV": {"rev-vdW-DF2": -1.18, "r²SCAN+rVV10": -1.27, "optB88-vdW": -1.22, "RPBE": -0.75, "range": "0.52 eV, 47% of their mean size (0.09 eV without RPBE)", "signs": "agree"}, "mean_of_all_copies_eV": {"rev-vdW-DF2": -1.25, "r²SCAN+rVV10": -1.37, "optB88-vdW": -1.29, "RPBE": -0.82}, "in_rev-vdW-DF2": {"copies_by_their_bonds": {"O to 1 Si and 1 Ti": 5}, "bonds_to_the_slab_Å": {"O–Si": "1.77", "O–Ti": "2.25"}, "to_the_nearest_other_copy_Å": "3.54", "mean_bader_charge_e": -0.8, "work_function_eV": 3.83, "largest_move_of_a_slab_atom_Å": 0.31, "the_last_copy's_wavenumbers_cm-1": "170 234 497 550 835 3603", "structure_Å": "O 6.52 10.17 0.74; H 5.96 10.76 1.28; O 5.50 0.90 0.74; H 4.94 1.49 1.28; O 2.83 3.22 0.74; H 2.27 3.81 1.28; O 0.16 5.53 0.74; H -0.40 6.12 1.28; O 9.20 7.85 0.74; H 8.63 8.44 1.28"}}, {"copies": 8, "per_nm²": 5.9, "each_further_copy_eV": {"rev-vdW-DF2": -1.08, "r²SCAN+rVV10": -1.2, "optB88-vdW": -1.16, "RPBE": -0.68, "range": "0.52 eV, 50% of their mean size (0.12 eV without RPBE)", "signs": "agree"}, "mean_of_all_copies_eV": {"rev-vdW-DF2": -1.19, "r²SCAN+rVV10": -1.3, "optB88-vdW": -1.24, "RPBE": -0.77}, "in_rev-vdW-DF2": {"copies_by_their_bonds": {"O to 1 Si and 1 Ti": 4, "O to 1 Si and 2 Ti": 2, "O to 1 Si": 2}, "bonds_to_the_slab_Å": {"O–Si": "1.68 to 1.83", "O–Ti": "2.25 to 2.33"}, "to_the_nearest_other_copy_Å": "2.48 to 3.42", "mean_bader_charge_e": -0.81, "work_function_eV": 3.85, "largest_move_of_a_slab_atom_Å": 0.67, "the_last_copy_is_bonded": "O to 1 Si", "the_last_copy's_wavenumbers_cm-1": "117 207 295 620 842 3694", "structure_Å": "O 6.55 10.10 0.76; H 7.26 9.58 1.17; O 0.11 8.17 0.44; H 0.02 7.92 1.38; O 1.43 9.63 1.95; H 2.19 10.14 2.27; O 3.72 12.48 0.77; H 3.11 13.14 1.17; O 8.99 7.89 0.76; H 9.49 7.37 1.42; O 2.87 3.22 0.74; H 2.30 3.81 1.28; O 8.09 1.23 0.39; H 7.83 0.91 1.28; O 9.36 2.69 1.98; H 9.99 3.36 2.29"}}, {"copies": 10, "per_nm²": 7.4, "each_further_copy_eV": {"rev-vdW-DF2": -1.08, "r²SCAN+rVV10": -1.17, "optB88-vdW": -1.17, "RPBE": -0.68, "range": "0.49 eV, 48% of their mean size (0.09 eV without RPBE)", "signs": "agree"}, "mean_of_all_copies_eV": {"rev-vdW-DF2": -1.17, "r²SCAN+rVV10": -1.27, "optB88-vdW": -1.23, "RPBE": -0.75}, "in_rev-vdW-DF2": {"copies_by_their_bonds": {"O to 1 Si and 1 Ti": 4, "O to 1 Si and 2 Ti": 3, "O to 1 Si": 3}, "bonds_to_the_slab_Å": {"O–Si": "1.69 to 1.84", "O–Ti": "2.27 to 2.39"}, "to_the_nearest_other_copy_Å": "2.52 to 3.50", "mean_bader_charge_e": -0.81, "work_function_eV": 3.75, "largest_move_of_a_slab_atom_Å": 0.78, "the_last_copy_is_bonded": "O to 1 Si and 2 Ti", "the_last_copy's_wavenumbers_cm-1": "195 330 459 640 846 3586", "structure_Å": "O 6.45 9.97 0.82; H 5.80 10.42 1.39; O 0.03 8.22 0.43; H -0.24 7.95 1.33; O 1.23 9.90 2.00; H 0.80 10.72 2.30; O 3.80 12.48 0.78; H 3.20 13.11 1.23; O 9.02 7.79 0.78; H 8.32 8.29 1.24; O 2.84 3.22 0.74; H 2.26 3.82 1.26; O 8.23 1.23 0.46; H 7.92 1.10 1.38; O 9.62 2.64 2.01; H 9.94 3.52 2.30; O 12.18 0.61 1.97; H 11.58 1.30 2.32; O 9.15 10.60 0.46; H 8.93 10.44 1.40"}}, {"copies": 13, "per_nm²": 9.6, "mean_of_all_copies_eV": {"rev-vdW-DF2": -1.14, "r²SCAN+rVV10": -1.25, "optB88-vdW": -1.21, "RPBE": -0.7}, "in_rev-vdW-DF2": {"copies_by_their_bonds": {"O to 1 Si": 5, "O to 1 Si and 1 Ti": 5, "O to 1 Si and 2 Ti": 3}, "bonds_to_the_slab_Å": {"O–Si": "1.68 to 1.93", "O–Ti": "2.17 to 2.35"}, "to_the_nearest_other_copy_Å": "2.52 to 3.04", "mean_bader_charge_e": -0.81, "work_function_eV": 3.42, "largest_move_of_a_slab_atom_Å": 1.49, "the_last_copy_is_bonded": "O to 1 Si and 1 Ti", "the_last_copy's_wavenumbers_cm-1": "254 362 514 637 972 3492", "structure_Å": "O 6.00 10.19 0.88; H 6.55 9.73 1.54; O 2.69 5.70 0.33; H 2.38 5.25 1.14; O 0.74 7.65 0.75; H 0.58 7.00 1.47; O 1.59 9.65 2.03; H 2.13 10.44 2.22; O 3.73 12.34 0.78; H 4.40 11.74 1.17; O 9.23 8.09 0.73; H 9.85 7.61 1.31; O -0.30 5.09 1.23; H -0.74 4.46 1.84; O 2.85 3.10 0.78; H 3.55 2.55 1.20; O 8.14 1.31 0.46; H 8.10 0.93 1.36; O 9.62 2.91 1.98; H 8.87 3.38 2.39; O -0.65 10.63 0.34; H -0.09 10.40 1.12; O 12.15 0.81 2.11; H 11.76 1.63 2.47; O 8.56 11.06 0.85; H 8.77 10.14 1.13"}}, {"copies": 15, "per_nm²": 11.1, "mean_of_all_copies_eV": {"rev-vdW-DF2": -1.13, "r²SCAN+rVV10": -1.23, "optB88-vdW": -1.2, "RPBE": -0.7}, "in_rev-vdW-DF2": {"copies_by_their_bonds": {"O to 1 Si and 1 Ti": 6, "O to 1 Si": 5, "O to 1 Si and 2 Ti": 4}, "bonds_to_the_slab_Å": {"O–Si": "1.69 to 1.92", "O–Ti": "2.16 to 2.51"}, "to_the_nearest_other_copy_Å": "2.55 to 3.10", "mean_bader_charge_e": -0.81, "work_function_eV": 3.35, "largest_move_of_a_slab_atom_Å": 1.77, "the_last_copy_is_bonded": "O to 1 Si and 1 Ti", "the_last_copy's_wavenumbers_cm-1": "252 357 515 624 957 3507", "structure_Å": "O 5.98 10.22 0.86; H 6.53 9.79 1.54; O 2.93 5.57 0.42; H 2.74 5.11 1.26; O 6.84 4.97 1.98; H 6.40 5.76 2.33; O 5.37 3.48 0.41; H 5.13 3.16 1.31; O 0.96 7.76 0.89; H 0.80 7.20 1.68; O 2.12 9.60 2.23; H 2.65 10.40 2.34; O 3.78 12.24 0.79; H 4.50 11.62 1.05; O 9.20 8.07 0.74; H 9.80 7.57 1.33; O 0.13 5.21 0.84; H 0.71 4.50 1.20; O 2.16 2.92 1.21; H 1.70 2.28 1.81; O 8.10 1.36 0.45; H 8.02 1.06 1.37; O 9.59 2.84 1.99; H 9.07 3.56 2.39; O -0.68 10.67 0.38; H -0.15 10.46 1.18; O 12.03 0.97 2.09; H 11.36 1.57 2.46; O 8.53 11.08 0.87; H 8.75 10.17 1.14"}}, {"copies": 18, "per_nm²": 13.3, "mean_of_all_copies_eV": {"rev-vdW-DF2": -1.11, "r²SCAN+rVV10": -1.21, "optB88-vdW": -1.19, "RPBE": -0.66}, "in_rev-vdW-DF2": {"copies_by_their_bonds": {"O to 1 Si": 8, "O to 1 Si and 1 Ti": 7, "O to 1 Si and 2 Ti": 3}, "bonds_to_the_slab_Å": {"O–Si": "1.68 to 1.85", "O–Ti": "2.13 to 2.51"}, "to_the_nearest_other_copy_Å": "2.44 to 2.82", "mean_bader_charge_e": -0.81, "work_function_eV": 3.53, "largest_move_of_a_slab_atom_Å": 1.21, "the_last_copy_is_bonded": "O to 1 Si and 1 Ti", "the_last_copy's_wavenumbers_cm-1": "166 329 337 552 975 3597", "structure_Å": "O 5.98 5.51 2.26; H 5.55 6.37 2.47; O 3.84 12.19 0.84; H 4.53 11.52 1.09; O 8.17 1.37 0.43; H 8.08 1.02 1.34; O 2.41 2.41 1.21; H 1.69 2.06 1.80; O 7.86 6.28 0.28; H 7.53 5.93 1.15; O 2.38 6.57 0.75; H 2.61 5.66 1.07; O 9.53 2.81 2.02; H 9.69 3.72 2.33; O 1.45 9.85 1.87; H 2.08 10.55 2.11; O 4.31 7.82 2.04; H 3.56 8.03 2.63; O 8.02 8.57 1.82; H 8.07 8.23 2.73; O 6.05 10.21 0.80; H 6.64 9.69 1.41; O -0.70 10.90 0.46; H -0.21 10.70 1.29; O 0.23 1.15 2.13; H -0.46 1.77 2.45; O 8.49 11.24 0.90; H 8.61 10.37 1.34; O 9.93 6.86 1.88; H 10.43 6.10 1.49; O 0.22 8.23 0.40; H -0.10 7.89 1.27; O 3.83 4.37 0.91; H 3.38 3.52 1.30; O 6.26 3.44 0.78; H 6.32 3.04 1.67"}}, {"copies": 20, "per_nm²": 14.7, "mean_of_all_copies_eV": {"rev-vdW-DF2": -1.07, "r²SCAN+rVV10": -1.18, "optB88-vdW": -1.15, "RPBE": -0.61}, "in_rev-vdW-DF2": {"copies_by_their_bonds": {"O to 1 Si": 9, "O to 1 Si and 1 Ti": 9, "O to 1 Si and 2 Ti": 2}, "bonds_to_the_slab_Å": {"O–Si": "1.67 to 1.88", "O–Ti": "2.14 to 2.41"}, "to_the_nearest_other_copy_Å": "2.45 to 2.78", "mean_bader_charge_e": -0.8, "work_function_eV": 3.51, "largest_move_of_a_slab_atom_Å": 1.35, "the_last_copy_is_bonded": "O to 1 Si and 1 Ti", "the_last_copy's_wavenumbers_cm-1": "231 299 367 516 948 3597", "structure_Å": "O 5.79 5.64 2.34; H 6.36 6.46 2.27; O 3.75 12.41 0.80; H 3.08 12.94 1.27; O 8.10 1.34 0.41; H 7.95 0.91 1.28; O 2.44 2.41 1.21; H 1.66 2.26 1.81; O 7.87 5.90 0.09; H 7.79 5.27 0.84; O 2.40 6.64 0.79; H 2.64 5.73 1.07; O 9.34 3.01 1.92; H 9.57 3.94 2.10; O 1.51 9.83 1.86; H 2.34 9.55 2.29; O 4.02 8.29 2.04; H 4.34 7.61 2.66; O 7.45 7.74 1.82; H 7.01 8.62 1.71; O 0.07 5.35 0.74; H -0.62 5.82 1.30; O 6.00 9.91 1.13; H 5.24 9.63 1.70; O -0.51 11.36 0.71; H 0.03 11.32 1.53; O 0.06 1.51 2.21; H -0.68 2.10 2.46; O 8.52 11.37 0.87; H 8.81 10.43 1.11; O 9.70 6.52 1.84; H 9.48 6.76 2.75; O 0.25 8.16 0.39; H 0.21 7.79 1.29; O 9.53 9.08 1.10; H 10.25 9.14 1.76; O 3.77 4.45 0.92; H 3.33 3.60 1.31; O 6.20 3.54 0.84; H 6.61 3.32 1.70"}}, {"copies": 24, "per_nm²": 17.7, "mean_of_all_copies_eV": {"rev-vdW-DF2": -1.07, "r²SCAN+rVV10": -1.17, "optB88-vdW": -1.16, "RPBE": -0.58}, "in_rev-vdW-DF2": {"copies_by_their_bonds": {"O to 1 Si": 13, "O to 1 Si and 1 Ti": 6, "O to 1 Si and 2 Ti": 5}, "bonds_to_the_slab_Å": {"O–Si": "1.67 to 1.80", "O–Ti": "2.08 to 2.49"}, "to_the_nearest_other_copy_Å": "2.37 to 2.67", "mean_bader_charge_e": -0.81, "work_function_eV": 3.29, "largest_move_of_a_slab_atom_Å": 1.45, "the_last_copy_is_bonded": "O to 1 Si and 2 Ti", "the_last_copy's_wavenumbers_cm-1": "293 397 538 765 1004 3305", "structure_Å": "O 6.78 4.35 2.09; H 7.33 5.07 2.47; O 2.63 5.59 0.27; H 2.35 5.10 1.08; O 4.50 5.30 2.38; H 4.87 4.85 3.16; O 3.22 7.46 1.96; H 3.54 6.66 2.46; O 7.35 7.03 2.28; H 6.66 7.69 2.51; O 5.24 9.02 1.97; H 4.44 8.48 2.23; O 7.88 3.03 0.24; H 7.52 3.56 1.07; O 8.63 5.57 0.59; H 9.52 5.62 1.02; O 2.22 3.03 1.03; H 2.81 2.43 1.54; O 8.95 8.11 0.62; H 9.32 8.20 1.54; O 0.58 7.14 0.92; H 0.09 6.36 1.34; O 4.11 1.28 1.73; H 4.43 1.06 2.62; O 6.80 9.95 0.46; H 6.79 10.37 1.34; O 2.58 10.78 0.10; H 2.12 10.26 0.88; O 9.79 2.89 2.04; H 9.04 2.92 2.65; O 6.30 -0.01 1.78; H 6.42 -0.99 1.99; O 1.38 9.41 1.83; H 2.01 8.67 2.06; O 8.78 0.74 0.90; H 7.84 0.65 1.23; O 11.15 4.96 1.19; H 10.81 4.20 1.74; O 9.31 10.69 0.43; H 9.07 10.29 1.29; O -1.05 8.64 2.45; H -0.67 8.87 3.32; O 0.03 11.47 0.73; H 0.65 11.87 1.39; O 11.68 0.89 2.26; H 11.09 1.63 2.49; O 5.04 3.60 0.42; H 4.66 2.97 1.09"}}], "denser_layers": "With 25 copies PET-MAD's relaxations left no such layer: two copies came within bonding distance (25 starts); a copy broke up (23 starts); one of the slab's atoms left its site (16 starts). DFT didn't try that count. So the last row is where the search ended, and a real layer may saturate before or after it.", "unevenness": "In rev-vdW-DF2 these counts lie above patches of a thinner and a denser layer: 20 (0.44 eV a cell). Either the copies gather into islands, or the denser layer rebuilds the face, or the cell or the search missed a lower arrangement.", "whether_the_methods_agree_on_further_copies": {"margin_eV": 0.05, "on_each_member's_sign": {"agree": 5, "disagree": 0}, "on_each_pair's_order": {"agree": 9, "disagree": 0, "too_close_to_tell": 1}}, "doubts": ["Some of these results are doubtful; see the notes after them."], "notes_on_the_results": {"doubts": ["With 13, 15, 18, 20, 24 in the cell, atoms of the slab move by up to 1.8 Å, which the listed structures don't show. So those energies include a lifting of atoms or a rebuilding of the face, which wasn't searched for itself. They can lie several eV a cell above the lowest, so no further copy's energy is listed between such a row and the next."]}, "run_times": ["a search for a fragment's layers with the learned potential PET-MAD (140 atoms): 10,085 s on 16 vCPUs (AMD EPYC).", "anneals by molecular dynamics, and relaxations with a learned potential, and not DFT, 10 runs (92 to 138 atoms): 82 to 140 s each on one shared H100.", "relaxations with a learned potential, and not DFT, 10 runs (92 to 138 atoms): 1 to 3 s each on one shared H100.", "rev-vdW-DF2 relaxation of a slab in our DFT code, 40 runs (90 to 138 atoms): 49 to 598 s each on 16 vCPUs (AMD EPYC, Intel Xeon).", "rev-vdW-DF2 single point on a slab in our DFT code, with a search for lower electronic states, 12 runs (90 to 138 atoms): 31 to 1,150 s each on 16 vCPUs (AMD EPYC, Intel Xeon).", "r²SCAN+rVV10 single point on a slab in our DFT code, with a search for lower electronic states, 11 runs (90 to 138 atoms): 119 to 489 s each on 16 vCPUs (AMD EPYC, Intel Xeon).", "optB88-vdW single point on a slab in our DFT code, with a search for lower electronic states, 11 runs (90 to 138 atoms): 33 to 138 s each on 16 vCPUs (AMD EPYC, Intel Xeon).", "RPBE single point on a slab in our DFT code, with a search for lower electronic states, 11 runs (90 to 138 atoms): 41 to 57 s each on 16 vCPUs (AMD EPYC, Intel Xeon).", "rev-vdW-DF2 force constants of an adsorbate by finite differences in our DFT code, 10 runs (92 to 138 atoms): 157 to 595 s each on 16 vCPUs (AMD EPYC, Intel Xeon)."]}